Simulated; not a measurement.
{"formula": "ZnPtIrO6", "space_group": "P-31c", "property": "refractive index and optical absorption", "method": {"name": "r²SCAN by independent particles, moved to HSE06's gap, without excitons, local fields, phonons or spin–orbit coupling", "program": "dft", "known_error": "We have no test on magnets, and in our tests on 54 other crystals with direct gaps over 1.2 eV, it missed the refractive index measured below the gap by 3% on average."}, "notes": ["Spin–orbit coupling, which is left out, may change the gap and this spectrum.", "The onsets share the error of HSE06's gap. In our one test on a magnet of a 4d or 5d metal HSE06's gap was about 2 eV wider than the measured one, and in 44 magnetic insulators of 3d metals it missed by 0.7 eV on average.", "The remaining notes are on the crystal's structure and ground state.", "The ground state's band edges weren't searched for again with spin–orbit coupling, so its gap with that may be too wide. The ground state's two gaps alone don't show whether spin–orbit coupling has inverted the bands.", "With spin–orbit coupling a gap in r²SCAN is usually too narrow, unless the bands are inverted, so it needn't be nearer the real one than the gap without.", "The magnetic orders were compared without spin–orbit coupling, which is strong on Ir, and can change which is lowest.", "r²SCAN can choose the wrong magnetic order, or give one to a crystal that really has none."], "caution": "Some of these results are doubtful; see the notes after them.", "values": {"refractive_index_at_long_wavelengths": 3.45, "electronic_permittivity": 11.9, "refractive_index_at_589_nm": 2.33, "refractive_index_at_589_nm_by_polarisation": {"across c": 2.67, "along c": 1.57}, "birefringence_at_long_wavelengths": 0.443, "birefringence_at_589_nm": 1.224, "abbe_number": null, "onset_of_direct_absorption_at_1_per_μm_eV": 1.19, "onset_above_band_gap_eV": 0.01, "onset_of_direct_absorption_at_10_per_μm_eV": 1.31, "direct_absorption_at_589_nm_per_μm": 53, "efficiency_of_an_ideal_solar_cell_0.5_μm_thick_by_direct_absorption_percent": 32.8}, "structure": {"cell": {"a": 5.116, "c": 8.757}, "sites": [["Zn", "2b", 0, 0, 0], ["Pt", "2c", "1/3", "2/3", 0.25], ["Ir", "2d", "2/3", "1/3", 0.25], ["O", "12i", 0.0088, 0.3548, 0.6299]], "relaxed_in": "r²SCAN", "starting_structure": "a calculated one from the Alexandria database"}, "ground_state": {"method": "r²SCAN", "program": "dft", "energy_above_hull_meV_per_atom": 95, "magnetic_order": "antiferromagnetic", "kind_of_order_is_decided_in_this_method": false}, "notes_on_the_results": {"notes": ["Every transition is moved up by 0.85 eV, which makes the least direct gap 1.19 eV, as in HSE06. That is also its band gap, to within 0.02 eV.", "The transition across r²SCAN's least direct gap is weak: its Kane energy 2|p|²/m is 0.05 eV, as a mean over polarisations (0.07 across c and 0.01 along c). No transition at that point up to 3.0 eV higher has a mean Kane energy of 1 eV.", "The polarisations' onsets lie close together: their spread, from where one reaches 1 per μm to where all do, is 0.06 eV.", "Up to 8 eV, the mean ε₂, smoothed by 0.1 eV, has 5 peaks, of which the lowest in energy and the most prominent are 17 at 1.8 eV, 4.8 at 4.2 eV, 7.4 at 6.3 eV and 7.5 at 7.2 eV.", "Light of 589 nm lies above the direct gap, so the index there is the real part of a complex one, which we haven't tested and which can change fast with the wavelength. The mean index doesn't rise from 656 nm to 486, where it is 3.44 and 1.62, so it has no Abbe number.", "Sunlight (AM1.5G) offers 40.8 mA/cm² above the band gap of 1.18 eV, of which a film 500 nm thick on a mirror, with no reflection at its front, absorbs 40.1. With only the radiative loss of a perfect absorber with that gap, a film's efficiency would be 32.8%. That is as uncertain as the absorption near the edge.", "The shift exceeds the gap that it corrects, so the strength of the absorption near the edge is uncertain. Where that absorption is strong, the index is uncertain too, even at long wavelengths. In a magnet one shift for all transitions is crude, and those within an ion's own shell, which colour many such crystals, are missing. Its magnetic order, with its orbitals, has less symmetry than the given structure, and so adds to any difference between polarisations. Domains, or warmth, would average that part out. If p, d or f levels of Pt and Ir form a band edge, spin–orbit coupling mixes them, which can brighten a weak or forbidden transition, though not one that parity forbids.", "The order of its spins splits polarisations that the given structure makes alike, so the spread of the onsets is unsure, and the birefringence may owe something to that order.", "HSE06 can hold up moments and open a false gap in a compound of a 4d or 5d metal that is really a metal, as many ruthenates and molybdates are.", "The remaining notes are on the crystal's structure and ground state.", "The magnetic order is undecided, since the states that were compared may fill their orbitals differently.", "In its magnetic order, a distortion strains the crystal by up to 0.3%, which is averaged out in the structure that is given.", "Without a U, the gap in r²SCAN of a compound with moments on an open d shell can be several times too narrow."]}, "run_times": {"this_property": ["HSE06 single point with band energies (36 atoms, 16 k-points, bands at 7 k-points, spin-polarised): 2.3 min on 16 vCPUs (AMD EPYC).", "r²SCAN single point with independent-particle optics (36 atoms, 300 k-points, 299 bands, k·p interpolation between the k-points, spin-polarised): 7.2 min on 16 vCPUs (AMD EPYC).", "r²SCAN single point with independent-particle optics (36 atoms, 300 k-points, 1 k-point for the optics, 81 empty bands, spin-polarised): 3.5 min on 16 vCPUs (AMD EPYC).", "Together these used 3.5 vCPU-hours."]}}